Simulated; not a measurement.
{"formula": "Tl3La2YSe6", "space_group": "C2/m", "property": "relaxed structure and formation energy", "method": {"name": "r²SCAN+rVV10", "program": "our DFT code"}, "notes": ["A learned potential took the relaxation's first steps, and DFT finished it. No distortion of lower symmetry was looked for, except any that an order of spins or orbitals brings, so the crystal may be unstable against one.", "The values with spin–orbit coupling rest on a further run, with no atom moved. All the others leave it out. In our tests on six compounds, our DFT code and VASP differed by 0.01 eV per atom on average in the coupling's effect on the formation energy.", "The hull is built from a list of measured and predicted phases of these elements, in the same method. Most of those were relaxed by a learned potential and then loosely by DFT, which in a few left the potential's cell as it was.", "In our tests the cohesive energies of 22 transition metals missed by 0.4 eV per atom on average, and a compound carries its elements' errors in proportion.", "Without spin–orbit coupling, which lowers free atoms of Tl, Pb, Bi and Po, the cohesive energy is too high.", "A label such as Tl1 counts that element's sites, in the structure's order.", "Our list of phases has no other structure of this formula, so none was compared.", "The gap in r²SCAN+rVV10 is typically 20 to 30% too narrow, by our tests."], "values": {"formation_energy_eV_per_atom": -1.628, "energy_above_hull_meV_per_atom": 5, "cohesive_energy_eV_per_atom": 4.63, "band_gap_eV": 1.67, "gap_is_direct": false, "least_direct_gap_eV": 2.01, "density_g_per_cm3": 6.57, "volume_Å3_per_atom": 30.64, "magnetic_order": "none", "formation_energy_with_spin_orbit_eV_per_atom": -1.591, "band_gap_with_spin_orbit_eV": 1.62, "least_direct_gap_with_spin_orbit_eV": 1.88, "dimensions_of_bonding": 3, "is_polar": false, "nearest_neighbours_Å": {"Y–Se": 2.88, "La–Se": 3.0, "Tl–Se": 3.29}, "neighbours": {"Tl1": "6 Se (4 at 3.29 and 2 at 3.38 Å) [TlSe₆ octahedron, angles 78 to 102°]", "Tl2": "6 Se (4 at 3.29 and 2 at 3.38 Å) [TlSe₆ octahedron, angles 78 to 100°]", "La": "6 Se (4 at 3.00 and 2 at 3.01 Å) [LaSe₆ octahedron, angles 84 to 94°]", "Y": "6 Se (4 at 2.88 and 2 at 2.90 Å) [YSe₆ octahedron]", "Se1": "1 Y at 2.90 Å, 2 La at 3.01 Å and 3 Tl (2 at 3.29 and 1 at 3.38 Å)", "Se2": "1 Y at 2.88 Å, 2 La at 3.00 Å and 3 Tl (2 at 3.29 and 1 at 3.38 Å)"}, "lowest_mixture_of_other_formulas": [{"formula": "TlLaSe2", "space_group": "R-3m", "share_of_atoms": 0.667, "formation_energy_eV_per_atom": -1.645, "structure_is_by_analogy": true}, {"formula": "TlYSe2", "space_group": "R-3m", "share_of_atoms": 0.333, "formation_energy_eV_per_atom": -1.608, "structure_is_from": "the Materials Project"}], "energy_above_that_mixture_meV_per_atom": 5}, "structure": {"cell": {"a": 7.461, "b": 12.91, "c": 8.027, "beta": 108.02}, "sites": [["Tl", "2a", 0, 0, 0], ["Tl", "4g", 0, 0.3316, 0], ["La", "4h", 0, 0.1665, 0.5], ["Y", "2d", 0, 0.5, 0.5], ["Se", "4i", 0.2504, 0, 0.7144], ["Se", "8j", 0.2308, 0.3395, 0.7108]], "relaxed_in": "r²SCAN+rVV10", "before_relaxation": {"source": "a calculated one from the Alexandria database", "space_group": "C2/m", "cell": {"a": 7.534, "b": 13.037, "c": 8.119, "beta": 108}, "sites": [["Tl", "2a", 0, 0, 0], ["Tl", "4g", 0, 0.3325, 0], ["La", "4h", 0, 0.1666, 0.5], ["Y", "2d", 0, 0.5, 0.5], ["Se", "4i", 0.2483, 0, 0.7109], ["Se", "8j", 0.2305, 0.339, 0.7082]]}}, "notes_on_the_results": {"notes": ["Through its 6 Se, each Tl shares edges with 6 Tl, 4 La and 2 Y, and corners with 4 La and 2 Y. Through its 6 Se, La shares edges with 6 Tl, 3 La and 3 Y, and corners with 6 Tl. Through its 6 Se, Y shares edges with 6 Tl and 6 La, and corners with 6 Tl.", "The formation energy is relative to hcp Tl, double hcp La, hcp Y (ferromagnetic in r²SCAN+rVV10, unlike the real metal; the moments lower that metal by about 40 meV per Y atom) and trigonal Se.", "No moments survive from a start with parallel spins.", "The band gap is indirect, from the zone-boundary point k = (0, 0, 0.5) to a point near k = (0.64, 0, −0.54). The least direct gap lies at the zone-boundary point k = (0, 0, 0.5). Here k is in the reciprocal axes of the conventional cell."], "on_the_method": {"known_error": "On compounds with a large volume per atom in our tests, it missed measured formation enthalpies by 0.06 eV per atom and volumes by 1.7% on average. Its competing phases and elements may have used any of our builds. Put on one zero, their energies agreed within 0.13 meV per atom in nine of ten, but about one magnetic run in fifty ended in another state."}}, "run_times": {"relaxation_and_ground_state": ["The learned potential PET-MAD, first guess at the structure, which DFT may not use (12 atoms): 12 s on 4 vCPUs (Intel Xeon).", "Our DFT code, r²SCAN+rVV10 single point, 2 runs (12 atoms, 3×3×3 k-mesh): 13 s and 21 s (spin-polarised) on 4 vCPUs (Intel Xeon).", "Our DFT code, r²SCAN+rVV10 relaxation, 2 runs (12 atoms): 14 s (5×5×5 k-mesh, 2 steps) and 17 s (3×3×3 k-mesh, 6 steps) on 16 vCPUs (Intel Xeon).", "Our DFT code, r²SCAN+rVV10 single point with band energies, 2 runs (12 atoms, 3×3×3 k-mesh): 10 s (bands at 26 k-points) and 23 s (bands at 77 k-points) on 16 vCPUs (Intel Xeon).", "Our DFT code, r²SCAN+rVV10+SOC single point with band energies (12 atoms, 3×3×3 k-mesh, bands at 11 k-points): 20 s on 16 vCPUs (AMD EPYC).", "Together these used 25 vCPU-minutes."]}}